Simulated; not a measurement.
{"material": "amorphous Sb₅₂Se₂₁Te₁₄S₁₃", "nominal_atomic_percent": {"S": 13.0, "Sb": 52.0, "Se": 21.0, "Te": 14.0}, "how_its_cells_were_made": "A learned potential (a NEP) cooled 6 melts of about 100 atoms (starting temperature 1200 K) at 0.7 K/ps, under 0.3 GPa, and another, PET-MAD, annealed them. VASP, in r²SCAN+rVV10 without spin, then relaxed each glass's atoms and volume at 0 K. The melts were cooled under a load, which was chosen to bring six trial glasses near their measured densities. So fast a quench leaves more disorder than a real glass has, and the composition may really crystallise or unmix.", "remarks": ["Some of these results are doubtful; see the notes after them."], "cell": "Number 1 of 5. One cell's values scatter about the glass's.", "atoms_in_the_cell": {"S": 13, "Sb": 52, "Se": 21, "Te": 14}, "structure": {"method": "A learned potential's quench, last relaxed in r²SCAN+rVV10 by our DFT code.", "cubic_cell_side_angstrom": 14.602, "positions_angstrom": {"S": [[11.15, 6.8, 1.75], [4.89, 13.67, 13.11], [10.01, 13.7, 8.88], [1.62, 8.59, 2.87], [12.2, 0.53, 12.64], [2.95, 10.63, 0.09], [0.42, 12.09, 2.96], [12.51, 7.18, 11.39], [6.4, 3.48, 2.41], [6.74, 7.13, 3.91], [1.1, 1.32, 13.84], [10.97, 4.45, 13.68], [9.65, 5.55, 4.81]], "Sb": [[3.65, 2.58, 6.7], [5.28, 10.41, 1.91], [1.99, 11.25, 4.68], [1.83, 8.49, 0.4], [12.63, 6.16, 14.45], [8.56, 8.95, 9.49], [11.14, 5.1, 11.29], [5.75, 8.62, 10.26], [7.36, 8.38, 5.98], [2.56, 2.08, 10.34], [4.83, 3.24, 13.76], [7.74, 5.33, 1.37], [6.62, 13.68, 5.99], [1.73, 3.74, 12.56], [12.51, 10.55, 3.87], [4.41, 7.96, 3.53], [11.76, 12.94, 13.7], [10.34, 4.51, 2.66], [2.0, 12.84, 1.16], [11.52, 7.07, 5.41], [2.82, 4.67, 9.02], [3.99, 4.18, 2.37], [5.14, 1.16, 4.64], [0.01, 0.17, 12.01], [13.84, 2.1, 1.49], [0.54, 3.9, 4.46], [7.83, 13.01, 9.98], [9.7, 8.26, 13.24], [5.31, 1.97, 11.21], [4.31, 0.65, 0.33], [11.45, 0.98, 9.7], [6.78, 12.54, 14.23], [6.7, 14.59, 1.77], [9.84, 13.14, 2.45], [2.22, 6.47, 11.25], [6.98, 3.39, 5.05], [13.28, 7.25, 9.0], [0.13, 0.0, 5.11], [5.66, 4.54, 9.88], [8.68, 8.81, 2.46], [4.27, 11.99, 8.91], [5.73, 14.51, 8.63], [9.26, 0.46, 6.16], [14.01, 4.45, 8.53], [3.87, 7.92, 8.11], [12.37, 11.82, 7.65], [8.79, 1.56, 0.53], [9.06, 4.06, 8.83], [7.69, 3.7, 13.57], [4.98, 6.39, 12.04], [1.41, 10.55, 10.65], [13.73, 8.02, 2.89]], "Se": [[9.34, 2.29, 10.76], [2.16, 12.98, 10.03], [12.93, 2.57, 4.07], [4.06, 12.34, 3.19], [10.88, 7.04, 7.94], [10.83, 13.24, 4.8], [10.42, 9.44, 5.04], [12.14, 13.91, 1.48], [4.45, 6.44, 1.25], [13.38, 14.16, 7.73], [5.09, 10.93, 11.23], [6.87, 6.59, 7.74], [14.03, 10.43, 6.08], [7.37, 10.79, 3.54], [8.95, 1.96, 3.99], [1.01, 2.12, 6.54], [8.77, 6.59, 11.48], [2.3, 13.44, 6.05], [7.54, 2.39, 7.56], [7.78, 11.17, 8.15], [1.77, 9.48, 8.27]], "Te": [[0.06, 12.26, 13.47], [1.6, 1.15, 2.75], [13.22, 10.83, 10.21], [4.87, 9.74, 6.14], [7.2, 8.54, 14.51], [0.15, 6.2, 6.07], [11.56, 3.11, 7.54], [13.69, 9.28, 0.31], [9.52, 10.55, 11.62], [10.55, 10.63, 1.21], [0.17, 4.84, 1.32], [3.82, 5.01, 5.17], [8.9, 14.17, 13.13], [13.74, 3.34, 11.26]]}}, "density": {"method": "The volume that VASP's r²SCAN+rVV10 gave after the learned potential's quench.", "known_error": "It was about 4% under the measured density in 32 chalcogenide glasses and films.", "g_per_cm3": 5.44}, "thermal_conductivity": {"method": "Calculated by the harmonic theory of Allen and Feldman, in r²SCAN+rVV10 without spin, by our plane-wave PAW DFT code. That relaxed the cell's atoms again at its volume, to 0.003 eV/Å, and found its force constants by perturbation theory, at 300 eV and Γ. They were interpolated to 4×4×4 wavevectors. The long-ranged forces of the Born charges are left out in this cell, and the levels there are smeared by 0.05 eV. A mode's diffusivity sums its couplings to the others by the heat flux, and we gave that sum's delta function a Gaussian's standard deviation of 0.33 meV, which is four spacings of the lower half of the modes. The modes have Bose–Einstein statistics, and the structure is frozen at every temperature. Anharmonicity, the long free paths of sound waves, any electrons' heat and a film's interfaces are left out.", "known_error": "It usually reads low, and it failed its check on changes. For about 35 chalcogenide glasses and films at room temperature, it gave a median of about 0.75 of the measured value, and 0.6 to 1.15 for eight in ten. Most bulk selenides read about 0.7, as did Ge₂Sb₂Te₅, the best-measured film, while one laboratory's films and two Te-rich glasses mostly read high. It followed the changes among bulk Ge–Ga–Se glasses, but among like tellurides it did worse than assuming none. Other temperatures are unchecked, and many such glasses soften or crystallise below 600 K.", "cautions": ["Some of these results are doubtful; see the notes after them."], "at_300_k_w_per_m_k": 0.163, "along_x_y_and_z_at_300_k_w_per_m_k": [0.177, 0.157, 0.154], "by_temperature_w_per_m_k": {"100 K": 0.151, "150 K": 0.158, "200 K": 0.161, "250 K": 0.162, "300 K": 0.163, "400 K": 0.163, "500 K": 0.164, "600 K": 0.164}, "notes_on_the_results": {"cautions": ["In this cell, some interpolated modes away from Γ are imaginary, and are left out.", "Its response to a field was very uneven, or off by over 10% by the program's estimate, so it was run again without the field."]}}, "notes_on_the_results": {"remarks": ["1 of the 6 melts ended with crystallites or stacked layers, and is left out."]}, "run_times": ["r²SCAN+rVV10 relaxation, perturbation theory with a field and Allen–Feldman sums in our DFT code (100 atoms): 914 s on 16 vCPUs (AMD EPYC).", "r²SCAN+rVV10 relaxation, perturbation theory and Allen–Feldman sums in our DFT code (100 atoms): 1,042 s on 16 vCPUs (Intel Xeon)."]}